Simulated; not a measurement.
{"formula": "Ga2AsP", "space_group": "I-42d", "property": "point defect", "of": {"defect": "As on P's site"}, "method": {"name": "DD-RSH-CAM supercell at one k-point, with the atoms held where r²SCAN left them after a search in PBEsol, and corrected for its size", "program": "VASP 6.6.1, with our DFT code for the band gap and the permittivities, and pydefect 0.10.1 for the correction"}, "notes": ["Charges from +2 to −2 were calculated, in a supercell of 48 atoms whose images lie 10.4 Å apart. There, at one mean-value k-point, away from Γ, VASP relaxed twelve defect structures with PBEsol, and then, with r²SCAN, the best at each charge that the defect held. A relaxation stops, often at its first step in the second functional, once it is predicted to gain under 4 meV more in the first or 8 meV in the second, and that gain is counted. One that runs out of steps may have up to 50 meV left. The size correction (after Kumagai and Oba) uses a static permittivity of 12.3 to 12.4 by axis.", "An electron that might trap itself beside it wasn't sought. Only the nearest neighbours are listed, so longer bonds may be left out.", "The remaining notes are on the crystal's structure and ground state.", "The gap in r²SCAN is typically 20 to 30% too narrow, by our tests."], "structure": {"cell": {"a": 5.558, "c": 11.104}, "sites": [["Ga", "8d", 0.2621, 0.25, 0.125], ["As", "4a", 0, 0, 0], ["P", "4b", 0, 0, 0.5]], "relaxed_in": "r²SCAN", "starting_structure": "a calculated one from the Alexandria database"}, "values": {"host_band_gap_eV": 2.13, "stable_charges": [0], "transition_levels": []}, "ground_state": {"method": "r²SCAN", "program": "our DFT code", "energy_above_hull_meV_per_atom": 3, "magnetic_order": "none"}, "notes_on_the_results": {"notes": ["VASP then ran DD-RSH-CAM on one of the defect's structures and on the perfect cell, with the atoms held. Those are the states that were stable in r²SCAN or might become so, and the hybrid hasn't tested any other charge. The valence-band top is the perfect cell's highest level, moved by r²SCAN's step from its k-point to the true top, and the gap of 2.1 eV is DD-RSH-CAM's by our DFT code. DD-RSH-CAM's share of exact exchange falls from 100% at short range to 10% at long range, which is the inverse of the crystal's electronic permittivity, and is half way between at 0.4 Å.", "The defect is neutral at every Fermi level, with no level found in the gap. No positive state was found to be stable in the gap. No negative state was found to be stable in the gap.", "Counting from the valence-band top, the study from r²SCAN's energies, in HSE06's gap of 2.1 eV, has no level in the gap.", "At a charge of 0, it has 4 Ga at 2.43 Å, where P had 4 Ga at 2.37 Å.", "The remaining notes are on the crystal's structure and ground state.", "An estimate puts this formula's other structure higher. It rests on a stored DFT result in our DFT code's r²SCAN+rVV10, shifted by a fit to the scale of our DFT code's r²SCAN. Only the shift depends on a structure that a learned potential relaxed."], "on_the_method": {"known_error": "This sort of defect wasn't checked systematically, but donors' levels deeper than 0.1 eV were 0.4 eV from measured ones on average, and anion vacancies' 0.2 eV."}}, "run_times": {"this_property": ["Our DFT code, r²SCAN DFPT permittivity and Born charges with their ground state (8 atoms, 5×5×5 k-mesh, 8×8×8 k-mesh for the density and further k-points of its own for the field's response): 27 s on 16 vCPUs (AMD EPYC).", "Our DFT code, RPA@r²SCAN dielectric matrix at one q-point with its ground state (8 atoms, 4 k-points, 715 empty bands, 150 eV screening cutoff): 23 s on 16 vCPUs (Intel Xeon).", "Our DFT code, DD-RSH-CAM single point (8 atoms, 75 k-points): 38 s on 16 vCPUs (Intel Xeon).", "Our DFT code, DD-RSH-CAM's screened stand-in single point with band energies (8 atoms, 75 k-points, bands at 3 k-points): 60 s on 16 vCPUs (Intel Xeon).", "Our DFT code, r²SCAN single point (8 atoms, 75 k-points): 8 s on 4 vCPUs (Intel Xeon).", "Our DFT code, HSE06 single point with band energies (8 atoms, 75 k-points, bands at 3 k-points): 26 s on 16 vCPUs (AMD EPYC).", "Our DFT code, r²SCAN single point with band energies (8 atoms, 147 k-points, bands at 4 k-points): 10 s on 4 vCPUs (Intel Xeon).", "Our DFT code, r²SCAN DFPT Γ-point phonons, permittivity and Born charges with their ground state (8 atoms, 5×5×5 k-mesh, 8×8×8 k-mesh for the density and further k-points of its own for the field's response): 42 s on 16 vCPUs (AMD EPYC).", "pydefect, finite-size charge corrections, 10 runs: 2 s each on 4 vCPUs (Intel Xeon), summing to 20 s.", "Its runs, timed or not, include those on the perfect crystal, and the semilocal search for the defect's structures."]}}